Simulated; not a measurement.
{"formula": "Ba2AuAs3", "space_group": "Fmmm", "property": "plasma frequency and Fermi velocity", "method": {"name": "r²SCAN+rVV10", "program": "The DFT code and BoltzTraP2 26.3.1", "known_error": "In our tests on 28 metals, its plasma frequencies missed the measured ones by 13% in the median and were mostly too high, most of all in the magnets Fe and FeSn, at 1.7 and 2.6 times the measured."}, "notes": ["BoltzTraP2 interpolated the bands from 724 irreducible k-points. The sums over the Fermi surface are at 300 K, without spin–orbit coupling. The plasma frequency is Drude's, unscreened. All electrons are taken to have one mean free path λ, which isn't calculated. Correlations that make electrons heavier are left out."], "values": {"plasma_frequency_eV": 2.37, "rms_fermi_velocity_1e5_m_per_s": 4.33, "resistivity_times_mean_free_path_1e-16_ohm_m2": 40.7, "lowest_plasma_frequency_eV": 1.46, "highest_plasma_frequency_eV": 2.83, "resistivity_times_mean_free_path_along_best_axis_1e-16_ohm_m2": 30.7, "resistivity_times_mean_free_path_along_worst_axis_1e-16_ohm_m2": 84.6}, "structure": {"cell": {"a": 9.238, "b": 9.597, "c": 15.166}, "sites": [["Ba", "8f", 0.25, 0.25, 0.25], ["Ba", "8g", 0.2357, 0, 0], ["Au", "8i", 0, 0, 0.3269], ["As", "8i", 0, 0, 0.1624], ["As", "16m", 0, 0.224, 0.4176]], "relaxed_in": "r²SCAN+rVV10", "starting_structure": "a calculated one from the Alexandria database"}, "ground_state": {"method": "r²SCAN+rVV10", "program": "dft", "energy_above_hull_meV_per_atom": 79, "magnetic_order": "none"}, "notes_on_the_results": {"notes": ["The plasma frequency is 2.83 eV along b, 2.60 along c and 1.46 along a, with a root mean square of 2.37. On their own k-mesh, these sums have 0.32 states per eV and atom at the Fermi level.", "The resistivity times λ is 30.7 × 10⁻¹⁶ Ω m² along b, 34.2 along c and 84.6 along a, with a harmonic mean of 40.7."]}, "run_times": {"this_property": ["r²SCAN+rVV10 single point with band energies, 7 runs (12 atoms, 147 k-points): from 9 s (bands at 45 k-points) to 71 s (bands at 320 k-points) on 16 vCPUs, summing to 4.3 min.", "BoltzTraP2, band interpolation and Boltzmann transport, 4 runs (12 atoms, 3 bands): from 2 s (45 irreducible k-points) to 5 s (724 irreducible k-points) on 4 vCPUs (AMD EPYC), summing to 13 s.", "Together these used 70 vCPU-minutes."]}}